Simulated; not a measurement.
{"formula": "Sr5As2P6", "space_group": "C2/m", "property": "band gap", "method": {"name": "HSE06, without phonons or spin–orbit coupling, but for the values that name the coupling", "program": "dft", "known_error": "In our tests on 150 semiconductors to which it gave 1 to 4 eV, HSE06 missed the measured gap by 0.3 eV on average, and was up to about 1 eV too narrow in ionic ones."}, "notes": ["HSE06's band edges were sought on its k-mesh, at points where the ground state's bands lie at or near their edges, and where its own levels pointed to a narrower gap. So a place that symmetry doesn't fix is usually taken from those bands, and is only rough.", "Coordinates of k are in the reciprocal axes of the conventional cell."], "values": {"band_gap_eV": 1.7, "gap_type": "indirect", "valence_top_at": "near k = (0.63, 0, −0.35)", "conduction_bottom_at": "zone-boundary point k = (0, 0, 0.5)", "least_direct_gap_eV": 1.84, "least_direct_gap_at": "near k = (0.65, 0, −0.49)", "band_gap_with_spin_orbit_eV": 1.7}, "structure": {"cell": {"a": 7.299, "b": 12.474, "c": 7.862, "beta": 107.91}, "sites": [["Sr", "2a", 0, 0, 0], ["Sr", "4g", 0, 0.3209, 0], ["Sr", "4h", 0, 0.1686, 0.5], ["As", "4i", 0.2811, 0, 0.7417], ["P", "4i", 0.4426, 0, 0.3401], ["P", "8j", 0.225, 0.3533, 0.7351]], "relaxed_in": "r²SCAN+rVV10", "starting_structure": "a calculated one, made by putting other elements into a structure from the Materials Project or the Crystallography Open Database and relaxing it with the learned potential PET-OMat"}, "ground_state": {"method": "r²SCAN+rVV10", "program": "dft", "energy_above_hull_meV_per_atom": 12, "band_gap_eV": 1.29, "magnetic_order": "none"}, "notes_on_the_results": {"notes": ["Spin–orbit coupling doesn't change the gap in r²SCAN on this structure, and so is taken not to change HSE06's."]}, "run_times": {"this_property": ["HSE06 single point with band energies (13 atoms, 45 k-points, bands at 9 k-points): 37 s on 16 vCPUs (AMD EPYC).", "r²SCAN single point, 2 runs (13 atoms): 9 s (30 k-points) and 21 s (5×5×5 k-mesh) on 4 vCPUs (AMD EPYC).", "r²SCAN single point with band energies (13 atoms, 30 k-points, bands at 70 k-points): 11 s on 16 vCPUs (AMD EPYC).", "r²SCAN single point with band energies, 2 runs (13 atoms, 30 k-points): 14 s (bands at 11 k-points) and 15 s (bands at 27 k-points) on 4 vCPUs (AMD EPYC).", "r²SCAN+SOC single point with band energies (13 atoms, 30 k-points, with a search for the band edges over many further k-points): 20 s on 16 vCPUs (AMD EPYC).", "Together these used 22 vCPU-minutes.", "Of these, the runs added for a study of the band edges with spin–orbit coupling (methods run: r²SCAN, r²SCAN+SOC) used 12 vCPU-minutes.", "A calculation may also rest on runs that weren't added for it."]}}